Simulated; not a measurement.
{"formula": "Pd2SbTe2", "space_group": "P6_3/mmc", "property": "electric field gradients and quadrupole couplings", "method": {"name": "r²SCAN+rVV10", "program": "dft", "known_error": "In our tests on 74 crystals, 83 quadrupole couplings of various elements lay typically 10% from the measured ones, and within 25% four times in five, though small ones can be far off."}, "notes": ["The gradients are for atoms at rest. Vzz is the tensor's principal value of largest size. A coupling is the size of eQVzz/h, for the isotope's tabulated quadrupole moment Q (Stone, IAEA, INDC(NDS)-0833, 2021).", "Spin–orbit coupling is left out, which can move the gradients at and beside Sb and Te. In our tests it moved some heavy elements' by next to nothing, and Bi's in Bi₂Se₃ by over half."], "caution": "Some of these results are doubtful; see the notes after them.", "structure": {"cell": {"a": 4.098, "c": 15.74}, "sites": [["Pd", "4e", 0, 0, 0.161], ["Sb", "2c", "1/3", "2/3", 0.25], ["Te", "4f", "1/3", "2/3", 0.578]], "relaxed_in": "r²SCAN+rVV10", "starting_structure": "a calculated one from the Alexandria database"}, "values": {"sites": {"Pd": {"Vzz_1e21_V_per_m2": null}, "Sb": {"Vzz_1e21_V_per_m2": 15.8, "asymmetry": 0.0, "Vzz_axis": "along c", "isotope": "121Sb", "quadrupole_coupling_size_MHz": 207, "highest_NQR_line_MHz": 62.2}, "Te": {"Vzz_1e21_V_per_m2": 6.84, "asymmetry": 0.0}}}, "ground_state": {"method": "r²SCAN+rVV10", "program": "dft", "energy_above_hull_meV_per_atom": 0, "magnetic_order": "none"}, "notes_on_the_results": {"notes": ["In 10²¹ V/m², Vzz comes out as +0.05 (asymmetry 0.00) at Pd. That isn't given as a value, since it changes much with the k-points.", "By Löwdin's projections, Sb's p orbital along the axis of Vzz holds 0.98 electrons, and the two across it 1.12 each on average. These counts move charge from anions to cations, so they compare only between sites with like neighbours, and to about 0.03 electron. In our tests an imbalance of under 0.2 electron followed the gradient poorly.", "At Te, a coarser mesh of k-points may change the gradient by up to a quarter, or by 0.04 × 10²¹ V/m² where it is small."]}, "run_times": {"this_property": ["r²SCAN+rVV10 single point with electric field gradients, 2 runs (10 atoms): 11 s (1,024 k-points) and 21 s (2,400 k-points) on 16 vCPUs (AMD EPYC).", "r²SCAN+rVV10 single point (10 atoms, 576 k-points): 40 s on 4 vCPUs (AMD EPYC).", "Together these used 11 vCPU-minutes."]}}